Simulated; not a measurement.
{"formula": "CrMn2SbN", "space_group": "P4/mmm", "property": "Mössbauer parameters", "of": {"nucleus": "121Sb"}, "method": {"name": "r²SCAN", "program": "dft", "known_error": "In our tests its isomer shifts missed 16 measured ones by 0.5 mm/s on average, and its quadrupole couplings missed 83 measured ones of various elements, three of them Sb's, by 10% in the median."}, "notes": ["The parameters are for atoms at rest. Velocities are for the γ ray of 37.13 keV. The coupling is eQVzz, for the ground level's tabulated quadrupole moment Q of −543 mb (Stone, IAEA, INDC(NDS)-0833, 2021).", "The hyperfine field rests on the calculated magnetic order, leaves out its orbital and dipolar parts, and isn't given as a value. At Sb in Pd₂MnSb it was 15% too large (Phys. Rev. C 13, OSTI 7362589).", "The isomer shift is against InSb, from the density at the nucleus by a straight line that is fitted to the measured shifts of 16 sites. In our tests that line put InSb itself at +0.47 mm/s, and not at zero. How well it ranks similar crystals hasn't been tested.", "Spin–orbit coupling is left out, which can move the gradients at and beside Sb. In our tests it moved some heavy elements' by next to nothing, and Bi's in Bi₂Se₃ by over half.", "The gradients are those of the magnetic state, whose order, uneven filling of the orbitals or slight distortion can give a site a gradient or an asymmetry that the structure's symmetry forbids.", "The remaining notes are on the crystal's structure and ground state.", "r²SCAN can give a metal moments that are too large, or that the real one lacks, and can choose the wrong order.", "r²SCAN's large moments on Mn made several metals' volumes over 5% too large in our tests."], "caution": "The crystal's structure or ground state is in some doubt; see the notes after the results.", "structure": {"cell": {"a": 4.154, "c": 4.207}, "sites": [["Cr", "1a", 0, 0, 0], ["Mn", "2e", 0, 0.5, 0.5], ["Sb", "1c", 0.5, 0.5, 0], ["N", "1b", 0, 0, 0.5]], "relaxed_in": "r²SCAN", "starting_structure": "a calculated one from the Alexandria database"}, "values": {"sites": {"Sb": {"isomer_shift_mm_per_s": 1.08, "quadrupole_coupling_mm_per_s": 0.87, "Vzz_1e21_V_per_m2": -1.98, "asymmetry": 0, "Vzz_axis": "along c", "contact_hyperfine_field_T": null}}}, "ground_state": {"method": "r²SCAN", "program": "dft", "energy_above_hull_meV_per_atom": 86, "magnetic_order": "antiferromagnetic"}, "notes_on_the_results": {"notes": ["At Sb the calculation gives a contact hyperfine field of size 24.9 T.", "By Löwdin's projections, Sb's valence shell holds 1.69 s and 4.15 p electrons, of which the p orbital along the axis of Vzz holds 1.42 electrons, and the two across it 1.36 each on average. These counts move charge from anions to cations, so they compare only between sites with like neighbours, and to about 0.03 electron. In our tests an imbalance of under 0.2 electron followed the gradient poorly. In a few test crystals an s electron was worth about −19 mm/s of shift, and a p electron +1.", "The remaining notes are on the crystal's structure and ground state.", "In its magnetic order, a distortion shifts atoms by up to 0.09 Å, which is averaged out in the structure that is given."]}, "run_times": {"this_property": ["r²SCAN single point with electric field gradients, 2 runs (10 atoms, spin-polarised): 33 s (2,700 k-points) and 33 s (1,210 k-points) on 16 vCPUs (AMD EPYC).", "r²SCAN single point (10 atoms, 576 k-points, spin-polarised): 98 s on 4 vCPUs (Intel Xeon).", "Together these used 24 vCPU-minutes."]}}